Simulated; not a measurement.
{"film": "amorphous In–Ga oxide (In:Ga = 3:1)", "defect": "one H in an oxygen vacancy", "method": "Plane-wave PAW DFT in VASP 6.6.1, with the potentials In_d, Ga_d_GW, Zn, O and H, at 450 eV, in a periodic amorphous cell of about 72 metal atoms, made self-consistent at the one k-point (¼, ¼, ¼). Each run begins with a rough one in PBEsol, which in a charged cell gives a BRMIX warning, as it starts from neutral atoms. Every run is a single point at a structure that r²SCAN relaxed in our DFT code, in a cell that a learned potential had quenched. A defect's structure is a minimum from a search about one site. It needn't be the lowest there, nor its charge the stable one. The cell has one defect for about 100 O, and a uniform background cancels any charge. Its O are matched to the perfect film's by the least movement, which also names any vacant site, and a distance from the defect is from the nearest of that site and its H. r²SCAN and LAK are meta-GGAs, and HSE06 is a screened hybrid. A shift is a core electron's binding energy, as XPS sees it, less its element's mean in the perfect cell. An initial-state shift has no hole, and is that of the depth of r²SCAN's 1s level, for the metals too. A shift with the hole comes from the cost in total energy of taking an electron from one atom's O 1s, In 3d, Ga 2p or Zn 2p shell and out of the cell, while the valence electrons relax, without spin, and the atoms and the other core electrons are held. That cost less the 1s level's depth is set against its mean over eight O, or two atoms of that metal, drawn at random from the perfect cell, and the difference is added to the initial-state shift. A defect's cell is aligned with the perfect one on the levels of the half of the atoms that lie furthest from the defect. The atoms described are any hydroxyl's O, the nearest metal to any H on metal and, where electrons are trapped, the nearby metal or pair of metals whose spheres gain most s electrons in r²SCAN. Beside an H, those must also match the metals that hold the electrons in our DFT code. If that leaves no O or no metal, the most changed one is added, which is that within 4 Å whose 1s level the defect moves most, up or down. In, Ga and Zn count as bonded to O within 2.65, 2.35 and 2.5 Å, and to H within 2.45, 2.2 and 2.25, and H to O within 1.3.", "film's_making": "The film is modelled by 8 cubic, periodic and stoichiometric cells of 180 atoms, with no surface and no hydrogen of their own. A learned potential cooled each from a melt, at 10 K/ps from 1,900 to 700 K, at no pressure. r²SCAN relaxed the cells to zero pressure, though a cube keeps a shear stress of about 1 GPa, and aged them: it put a vacancy (neutral, and +2) or a proton at each O, or a hydride beside each metal atom, relaxed, undid that and relaxed again, and kept any form that was over 0.04 eV lower with no O–O or metal–metal bond. A wider search can still find lower ones. A sputtered or ALD film isn't made so, and its structure may differ.", "known_errors": "An initial-state shift can have the wrong sign beside a defect: in our first 450 or so defects, r²SCAN's hole added 0.4 to 1.0 eV at a hydroxyl, and took 0.3 to 1.0 eV from a metal with trapped electrons, 0.2 ± 0.1 from a hydride's metal and 0.1 ± 0.2 from an O beside a vacancy. Beside a charged defect that was alone, with no free carriers, the shifts would be roughly 0.2 eV higher for each positive charge and lower for each negative one, which can be 100% of them, and that isn't added. The few drawn atoms leave the zero of the shifts with a hole unsure by about 0.04 eV, or 8% of a shift of 0.5 eV. In five defects' cells, a cutoff of 600 eV or four k-points moved r²SCAN's shifts by at most 0.01 eV, or 2% of their mean size. Between gases, such shifts were within about 5% of those of PySCF with all electrons, though each metal had only two or three gases. No larger cell was tried, and no second code has repeated a film.", "lab_check": "Against hydroxyls' measured O 1s shifts in eight crystalline hydroxides and oxyhydroxides, r²SCAN's were 14% (0.16 eV) off on average, mostly too small, which passes our bar of 25%. LAK's and HSE06's were 12% off. In amorphous InGaZnO₄, ZnGa₂O₄ and ZnAl₂O₄, seven separations of O 1s from a metal's line, less the same in that metal's own oxide, were 92% (0.23 eV) off in r²SCAN, which misses that bar, though the sources themselves scatter by 0.1 to 0.3 eV. The shifts of metal–metal bonds in GaSe and InSe had the right sign and were 33% too small, but are too few for a test. No shift at a vacancy or a hydride was checked.", "series": "XPS shifts: single H atoms in oxygen vacancies in amorphous In–Ga oxide (In:Ga = 3:1)", "cell": {"name": "cell 2, site 76", "atoms_with_no_defect": "In54 Ga18 O108", "side_Å": 13.36, "film's_density_g/cm³": 6.51}, "charge": "+1", "hydrogen_is": "H on metal", "metals_about_the_vacant_site_in_the_perfect_film": "InGa2", "atoms_within_4_Å_of_the_defect_or_described_below,_by_their_numbers_in_this_cell,_xyz_in_Å": "the vacant site: -0.10 -0.20 -0.20; H 179: 0.00 0.00 0.00; Ga 56: 0.15 -0.67 1.46; In 5: 1.04 1.62 -0.57; Ga 64: -0.78 -1.87 -1.85; O 105: -0.10 -0.41 -2.72; O 162: -2.32 -0.74 -1.39; Ga 55: -2.25 1.12 -1.06; O 170: -0.80 2.05 -1.67; O 176: 1.87 -0.53 1.98; O 151: -0.69 -2.33 1.53; O 100: 0.41 2.50 1.50; O 95: -0.93 0.01 2.83; O 126: 0.43 -3.01 -1.10; O 117: 2.37 0.61 -1.88; O 147: -2.58 1.57 0.70; Ga 71: 0.34 -3.58 0.69; O 133: 2.97 2.25 0.32; In 17: 0.12 1.67 3.55; In 35: 1.55 0.44 -3.77", "atoms": [{"line": "O 1s of atom 105", "is": "the most changed O within 4 Å", "neighbours_(and_how_many_O_each_metal_has)": "Ga at 1.84 Å (4 O), In at 2.09 Å (6 O), In at 2.13 Å (5 O)", "from_the_defect_Å": 2.52, "in_the_perfect_film": "Ga at 1.82 Å (5 O), In at 2.06 Å (7 O), In at 2.10 Å (6 O)", "moved_from_there_Å": 0.24, "initial-state_shift_in_r²SCAN_eV": -0.64, "of_which_the_change_from_the_perfect_film_eV": 0.36, "shift_with_the_hole_eV": {"r²SCAN": -0.53, "LAK": -0.57, "HSE06": -0.53}}, {"line": "Ga 2p of atom 56", "is": "the nearest metal to an H on metal", "neighbours": "O at 1.80, 1.86 and 1.87 Å; H at 1.62 Å; nearest metal In at 3.01 Å", "from_the_defect_Å": 1.62, "in_the_perfect_film": "O at 1.81, 1.81, 1.87 and 1.88 Å; nearest metal In at 2.98 Å", "moved_from_there_Å": 0.1, "initial-state_shift_in_r²SCAN_eV": 0.23, "of_which_the_change_from_the_perfect_film_eV": 0.6, "shift_with_the_hole_eV": {"r²SCAN": 0.03, "LAK": 0.05, "HSE06": 0.04}}], "other_atoms_within_4_Å": {"columns": "the atom (and its neighbours), its distance from the defect in Å, its initial-state shift in r²SCAN, and the change in that from the perfect film, in eV", "rows": ["In 5 (5 O and 1 H, was 6 O) 2.01 0.51 0.31", "Ga 64 (4 O, was 5 O) 2.44 0.30 0.33", "O 162 (InGa2, was In2Ga2) 2.57 0.69 0.23", "Ga 55 (4 O) 2.66 -0.02 0.20", "O 170 (In2Ga) 2.76 0.04 0.28", "O 176 (In2Ga) 2.77 -0.52 0.08", "O 151 (InGa2) 2.80 0.36 0.24", "O 100 (In4) 2.94 0.00 0.21", "O 95 (In3Ga) 2.98 0.30 0.08", "O 126 (Ga3) 3.00 0.40 0.10", "O 117 (In3) 3.09 -0.20 0.21", "O 147 (In2Ga) 3.10 -0.31 -0.04", "Ga 71 (4 O) 3.52 0.10 0.02", "O 133 (In4) 3.74 -0.20 0.09", "In 17 (5 O) 3.92 0.06 0.11", "In 35 (5 O, was 6 O) 3.99 -0.04 0.20"]}, "initial-state_shifts_in_r²SCAN_of_the_cell's_107_O": {"mean_change_from_the_perfect_film_of_the_11_within_4_Å_eV": 0.17, "greatest_eV": {"here": 0.81, "at_the_same_sites_in_the_perfect_film": 0.83}, "number_over_+0.8_eV": {"here": 1, "at_the_same_sites_in_the_perfect_film": 1}}, "rough_addition_to_the_shifts_beside_the_defect_if_it_were_alone,_with_no_background_or_free_carriers,_as_a_point_charge_in_the_film's_calculated_static_permittivity_eV": 0.17, "mean_seconds_for_one_hole_on_16_vCPUs,_with_the_last_two_starting_from_r²SCAN's_orbitals": {"the start in PBEsol": 348, "r²SCAN": 447, "LAK": 784, "HSE06": 2494}, "run_times": ["r²SCAN ground state, with core levels and field gradients, in VASP, 2 runs (180 atoms): 739 to 777 s each on 16 vCPUs (AMD EPYC).", "single points with a core hole in r²SCAN, then LAK, then HSE06, in VASP, 2 runs (180 atoms): 2,687 to 5,461 s each on 16 vCPUs (AMD EPYC, Intel Xeon).", "LAK ground state, with core levels and field gradients, in VASP (180 atoms): 1,044 s on 16 vCPUs (AMD EPYC).", "HSE06 ground state, with core levels and field gradients, in VASP (180 atoms): 3,157 s on 16 vCPUs (AMD EPYC)."]}